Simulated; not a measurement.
{"formula": "CsBr2F11", "space_group": "I4/mcm", "property": "electric field gradients and quadrupole couplings", "method": {"name": "r²SCAN", "program": "dft", "known_error": "In our tests on 74 crystals, 83 quadrupole couplings of various elements lay typically 10% from the measured ones, and within 25% four times in five, though small ones can be far off."}, "notes": ["The gradients are for atoms at rest. Vzz is the tensor's principal value of largest size. A coupling is the size of eQVzz/h, for the isotope's tabulated quadrupole moment Q (Stone, IAEA, INDC(NDS)-0833, 2021). A site's number counts its element's sites in the structure's order.", "The remaining notes are on the crystal's structure and ground state.", "The gap of a halide in r²SCAN is typically 25 to 35% too narrow, by our tests."], "values": {"sites": {"Cs": {"Vzz_1e21_V_per_m2": -1.58, "asymmetry": 0.04, "isotope": "133Cs", "quadrupole_coupling_size_MHz": 0.131, "highest_NQR_line_MHz": 0.028}, "Br": {"Vzz_1e21_V_per_m2": -11.5, "asymmetry": 0.0, "Vzz_axis": "at right angles to c (towards a neighbouring F)", "isotope": "79Br", "quadrupole_coupling_size_MHz": 86.1, "highest_NQR_line_MHz": 43.0}, "F1": {"Vzz_1e21_V_per_m2": 16.0, "asymmetry": 0.0}, "F2": {"Vzz_1e21_V_per_m2": 30.7, "asymmetry": 0.0}, "F3": {"Vzz_1e21_V_per_m2": 21.8, "asymmetry": 0.01}}}, "structure": {"cell": {"a": 9.772, "c": 12.604}, "sites": [["Cs", "4a", 0, 0, 0.25], ["Br", "8h", 0.1581, 0.6581, 0], ["F", "4d", 0, 0.5, 0], ["F", "8h", 0.2845, 0.7845, 0], ["F", "32m", 0.0728, 0.2392, 0.3968]], "relaxed_in": "r²SCAN", "starting_structure": "a calculated one from the Alexandria database"}, "ground_state": {"method": "r²SCAN", "program": "dft", "energy_above_hull_meV_per_atom": 15, "magnetic_order": "none"}, "notes_on_the_results": {"notes": ["Among the atoms of Br, Vzz lies along 2 different directions.", "By Löwdin's projections, Br's p orbital along the axis of Vzz holds 0.97 electrons, and the two across it 0.88 each on average. These counts move charge from anions to cations, so they compare only between sites with like neighbours, and to about 0.03 electron. In our tests an imbalance of under 0.2 electron followed the gradient poorly.", "The remaining notes are on the crystal's structure and ground state.", "The crystal's relaxation began in space group Ibam with 28 atoms in the primitive cell, and ended within 0.03 Å of the higher symmetry of space group I4/mcm."]}, "run_times": {"this_property": ["r²SCAN single point with electric field gradients (28 atoms, 72 k-points): 5 s on 16 vCPUs (AMD EPYC).", "r²SCAN single point (28 atoms, 72 k-points): 21 s on 16 vCPUs (Intel Xeon).", "Together these used 6.9 vCPU-minutes."]}}